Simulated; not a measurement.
{"fragment": "WOF4", "formula": "WOF4", "covered_by": "W*, 23 in the cell, or 18.5 a nm²", "face": "tetragonal WSi₂(112)", "about": "Part of a network of reactions for the thermal atomic layer deposition of WSi2 on itself. The slab was cut from the crystal at rev-vdW-DF2's lattice (a = 3.226, c = 7.858 Å), and is 8.4 Å thick, with its lowest 57% of atoms held and Si outermost. In rev-vdW-DF2 it had the lowest surface energy of 19 endings of 9 low-index faces that aren't polar, each in its smallest cell, at chemical potentials midway between those of the film's equilibria with its two neighbouring solids. In rev-vdW-DF2's tests of this slab with Cl, CO and an adatom, a finer k-mesh than the energies' moved an energy of adsorption by up to 0.005 eV (0.3%), a wider cell (where the site was the same) by 0.04 eV (2.4%), and more held layers by 0.09 eV (5.5%), where the percentages are of those energies' mean size. Its outer atoms shift off their symmetric places, in patterns that lie within 0.02 eV a cell of one another. The film is taken to be this form of the crystal, though it may grow in another, or be amorphous.", "method": "Plane-wave PAW DFT in our DFT code. rev-vdW-DF2 made the structures and vibrations, from starts that learned potentials proposed, and r²SCAN+rVV10, optB88-vdW and RPBE are single points on those structures. optB88-vdW is close kin to rev-vdW-DF2, so their agreement shows little. RPBE has no dispersion, so it binds large fragments too weakly, to the slab and to each other. A star marks what is adsorbed. Energies are electronic, with no zero-point energy unless they say so. PET-MAD ran with D3 dispersion. The slab is W24Si60, with its lowest 48 atoms held, in a cell of 1.24 nm² by 27.5 Å, with a dipole correction. Its k-mesh is 2×2 shifted for structures and 3×3 for energies, which are extrapolated from a Gaussian smearing of 0.2 eV. Each energy had a search for lower electronic states. rev-vdW-DF2's also tested for a magnet, and the other methods have spin only where it found one. In a bond or a structure the slab's atoms are marked (s) and the layer's (l), and z is from the slab's highest atom under the layer alone. Atoms count as bonded within 1.22 times the sum of their covalent radii plus 0.1 Å, and hollows of different stacking aren't told apart. Wavenumbers are with the slab held still, so by the reduced mass the stretch of a bond to one of its atoms is too low, by up to about half where that atom is much the lighter. The layer is held still too, so the stretch of a heavy atom's bond to one of its light atoms can be several times too low. The layer serves as the surface. Its atoms stay near their places in the lowest arrangement found in which all touch the slab, and none of the slab's moves by over about 1.8 Å. Each energy is taken against that layer alone. Whatever the equation names is added to the whole layer. Whether such a layer would form, or last at a process's temperature, isn't tested here.", "the_layer_alone_in_rev-vdW-DF2": {"copies_by_their_bonds": {"W to 1 Si": 8, "W to 5 Si and 2 W": 5, "W to 2 Si": 4, "W to 3 Si and 1 W": 3, "W to 2 Si and 1 W": 2, "W to 5 Si and 1 W": 1}, "contacts_of_bonding_length_between_copies": {"W–W": 73}}, "known_errors": ["Against 9 binding energies of H, O and small molecules on Ru, Rh and Ir, derived from measurements, the mean absolute error was 0.33 eV (29% of the mean size) in rev-vdW-DF2, 0.49 (43%) in r²SCAN+rVV10, 0.33 (29%) in optB88-vdW and 0.29 (25%) in RPBE. In rev-vdW-DF2, all of them were too strong. RPBE's error is mostly that of NH₃ and two alkanes, which it binds too weakly or not at all. In rev-vdW-DF2, 7 differences between them of over 0.2 eV (0.61 on average) were 25% off, and 100% had the right sign. So rev-vdW-DF2 missed our pass mark (0.2 eV and 25%, with differences under 50% off and 85% right in sign). Trends between faces are barely tested. No measured case had a halogen, a precursor or a large ligand, or was on Mo or a compound.", "In all 26 whole reactions that were checked against tabulated enthalpies (of metal halides, carbonyls and RuO₄), all four methods put the way from the gaseous precursor to the film too far uphill, by a mean 1.6 to 1.9 eV a molecule (47% to 57% of the mean size). Their spread doesn't show this error, and how it's shared among the steps is unknown.", "That check is of clean faces. Among spectators only two values were checked, water's binding among O on Ru and CO's barrier to burning among O on Rh (with 0.44 of a layer, against the measured 0.5), and the mean absolute error was 0.18 eV (20% of the mean size) in rev-vdW-DF2, 0.33 (37%) in r²SCAN+rVV10, 0.18 (21%) in optB88-vdW and 0.27 (30%) in RPBE. These are too few for a pass.", "A lower arrangement may exist. A fragment that is no step's reactant has seldom had such a start.", "Of 161 random states and tops on covered faces, a search twice as long from another seed found one lower by over 0.1 eV for 29 (18%), by 1.12 eV at most, and only a higher one for 25. It found one for 1 of the 2 that had none.", "In 14 random cases with no spin in the narrower cells, VASP's r²SCAN+rVV10 gave the saddles' heights over their two ends within 0.008 eV of this program's on average (1.0% of their mean size), and 0.04 eV at worst."], "search": "The learned potential PET-MAD relaxed 112 starts, and then 96 changes to the lowest. The starts brought the free molecule down onto the layer, and as that could bond its centre to the surface, 72 more were docked. Another learned potential relaxed the lowest again, with more starts. DFT relaxed 5 of the proposed structures.", "reaction": "WOF4(g) → WOF4*", "its_energy_eV": {"covered": {"rev-vdW-DF2": -5.42, "r²SCAN+rVV10": -6.36, "optB88-vdW": -5.48, "RPBE": -4.15, "range": "2.21 eV, 41% of their mean size (0.94 eV without RPBE)", "signs": "agree"}, "clean": {"rev-vdW-DF2": -0.56, "r²SCAN+rVV10": -0.63, "optB88-vdW": -0.69, "RPBE": -0.02}}, "rise_from_the_clean_face_eV": {"rev-vdW-DF2": -4.86, "r²SCAN+rVV10": -5.74, "optB88-vdW": -4.79, "RPBE": -4.13, "range": "1.61 eV, 33% of their mean size (0.95 eV without RPBE)", "signs": "agree"}, "in_rev-vdW-DF2": {"bonded": "W to 5 W; F to 1 W (×3); O to 1 W", "bonded_on_the_clean_face": "W to 1 Si", "bonds_to_the_slab_Å": {"W1–W(l)": [2.76, 2.8, 2.87, 3.25, 3.38], "F2–W(l)": [2.07], "F3–W(l)": [1.96], "F4–W(l)": [2.13], "O6–W(l)": [1.95]}, "own_bonds_Å": {"W1–F2": 2.08, "W1–F3": 2.31, "W1–F4": 2.02, "W1–F5": 1.93, "W1–O6": 1.84}, "bader_charge_e": -1.75, "bader_charges_e": {"W1": 1.91, "F2": -0.7, "F3": -0.69, "F4": -0.67, "F5": -0.62, "O6": -0.98}, "work_function_eV": {"the_layer_alone": 4.53, "with_it": 5.23}, "wavenumbers_cm-1": "67 90 99 124 136 150 163 175 232 245 335 385 401 478 518 533 578 674", "structure_Å": "W1 0.00 0.00 3.84; F2 1.40 -1.52 4.06; F3 -1.72 -1.50 4.23; F4 -1.48 1.35 4.07; F5 -0.15 -0.26 5.74; O6 1.38 1.21 3.90; W(l) 1.46 1.65 2.00; W(l) 2.46 -1.73 2.29; W(l) -1.47 1.44 1.95; W(l) -0.14 -0.84 1.21; W(l) -2.01 -2.11 2.39"}, "notes": ["WOF4* is bound differently on the clean face (W to 1 Si), so the two faces' values are of unlike states."], "doubts": ["Some of these results are doubtful; see the notes after them."], "notes_on_the_results": {"doubts": ["In rev-vdW-DF2 2 of 5 starts of WOF4* didn't stay as they were. The lowest of those became WOF3* + F*, 0.22 eV below the given state, which may be short-lived.", "On PET-MAD 34 of 112 starts of WOF4* broke up, so it may split as it lands. Its state is only the lowest that stayed whole.", "The layer itself may not last. In rev-vdW-DF2 a structure of it in which a copy rose out of contact with the slab lay 0.14 eV lower, and was set aside."]}, "run_times": ["a search for a fragment's layers with the learned potential PET-MAD (112 atoms): 5,081 s on 16 vCPUs (AMD EPYC).", "anneals by molecular dynamics, and relaxations with a learned potential, and not DFT (107 atoms): 39 s on one shared H100.", "relaxations with a learned potential, and not DFT, 2 runs (107 to 113 atoms): 2 to 50 s each on one shared H100.", "rev-vdW-DF2 relaxation of a slab in our DFT code, 10 runs (107 to 113 atoms): 124 to 808 s each on 16 vCPUs (AMD EPYC, Intel Xeon).", "rev-vdW-DF2 single point on a slab in our DFT code, with a search for lower electronic states, 4 runs (107 to 113 atoms): 27 to 498 s each on 16 vCPUs (AMD EPYC).", "a search for a fragment's poses with the learned potential PET-MAD (113 atoms): 1,685 s on 16 vCPUs (Intel Xeon).", "r²SCAN+rVV10 single point on a slab in our DFT code, with a search for lower electronic states, 2 runs (107 to 113 atoms): 276 to 396 s each on 16 vCPUs (AMD EPYC, Intel Xeon).", "optB88-vdW single point on a slab in our DFT code, with a search for lower electronic states, 2 runs (107 to 113 atoms): 53 to 291 s each on 16 vCPUs (AMD EPYC, Intel Xeon).", "RPBE single point on a slab in our DFT code, with a search for lower electronic states, 2 runs (107 to 113 atoms): 47 to 51 s each on 16 vCPUs (AMD EPYC).", "rev-vdW-DF2 force constants of an adsorbate by finite differences in our DFT code (113 atoms): 577 s on 16 vCPUs (AMD EPYC)."]}